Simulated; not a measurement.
{"formula": "La5InS8", "space_group": "I-4", "property": "band gap under pressure", "method": {"name": "r²SCAN, from cells of slightly less and more volume with the shape and atoms relaxed, at 0 K", "program": "dft", "known_error": "In our tests of r²SCAN on nine mostly stiff crystals without moments, the gap's dE/d ln V was on average 1.0 eV from the measured one and its dE/dP 7 meV per GPa, though a soft crystal's error per GPa can be many times that."}, "values": {"gap_slope_with_pressure_meV_per_GPa": -76.8, "gap_slope_with_log_volume_eV": 5.08, "least_direct_gap_slope_with_log_volume_eV": 3.65, "hydrostatic_bulk_modulus_GPa": 66.2}, "structure": {"cell": {"a": 8.864, "c": 8.732}, "sites": [["La", "2a", 0, 0, 0], ["La", "8g", 0.1342, 0.248, 0.6198], ["In", "2c", 0, 0.5, 0.25], ["S", "8g", 0.0745, 0.3166, 0.9371], ["S", "8g", 0.0768, 0.1645, 0.3015]], "relaxed_in": "r²SCAN", "starting_structure": "a calculated one from the Alexandria database"}, "ground_state": {"method": "r²SCAN", "program": "dft", "energy_above_hull_meV_per_atom": 38, "band_gap_eV": 1.05, "magnetic_order": "none"}, "notes_on_the_results": {"notes": ["With 2% less and more volume (steps of 0.02 in ln V), and the shape and atoms relaxed, the pressure changes by +1.40 and −1.25 GPa, which is a bulk modulus of 66.2 GPa. Each 1% of volume changes a by 0.36% and c by 0.28%.", "The r²SCAN gap changes by −101 meV when squeezed and by +102 meV when stretched, so dE/d ln V is 5.08 eV and dE/dP is −76.8 meV per GPa.", "The least direct gap changes by −74 meV when squeezed and by +72 meV when stretched, so its dE/d ln V is 3.65 eV and its dE/dP is −55.1 meV per GPa.", "The remaining notes are on the crystal's structure and ground state.", "At its size, the gap in r²SCAN is typically 20 to 40% too narrow, by our tests, and can be under half the real one."]}, "run_times": {"this_property": ["r²SCAN relaxation in a fixed cell, 5 runs (14 atoms, 108 k-points): from 12 s (2 steps) to 16 s (4 steps) on 16 vCPUs (AMD EPYC), summing to 69 s.", "r²SCAN single point with band energies, 3 runs (14 atoms, bands at 16 k-points): from 17 s (3×3×3 k-mesh) to 20 s (4×4×4 k-mesh) on 4 vCPUs (AMD EPYC), summing to 55 s.", "Together these used 22 vCPU-minutes."]}}